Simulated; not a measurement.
{"formula": "CsRb3Os2O8", "space_group": "P-3m1", "property": "refractive index and optical absorption", "method": {"name": "r²SCAN by independent particles, moved to HSE06's gap, without excitons, local fields, phonons or spin–orbit coupling", "program": "dft", "known_error": "We have no test on magnets, and in our tests on 54 other crystals with direct gaps over 1.2 eV, it missed the refractive index measured below the gap by 3% on average."}, "notes": ["In a magnet one shift for all transitions is crude, and those within an ion's own shell, which colour many such crystals, are missing. If p, d or f levels of Os form a band edge, spin–orbit coupling mixes them, which can brighten a weak or forbidden transition, though not one that parity forbids.", "Spin–orbit coupling, which is left out, may change the gap and this spectrum.", "The onsets share the error of HSE06's gap. In our one test on a magnet of a 4d or 5d metal HSE06's gap was about 2 eV wider than the measured one, and in 44 magnetic insulators of 3d metals it missed by 0.7 eV on average.", "The remaining notes are on the crystal's structure and ground state.", "With spin–orbit coupling a gap in r²SCAN is usually too narrow, so it needn't be nearer the real one than the gap without.", "The magnetic orders were compared without spin–orbit coupling, which is strong on Os, and can change which is lowest.", "r²SCAN can choose the wrong magnetic order, or give one to a crystal that really has none."], "caution": "Some of these results are doubtful; see the notes after them.", "structure": {"cell": {"a": 6.327, "c": 8.915}, "sites": [["Cs", "1a", 0, 0, 0], ["Rb", "1b", 0, 0, 0.5], ["Rb", "2d", "1/3", "2/3", 0.1919], ["Os", "2d", "1/3", "2/3", 0.6856], ["O", "2d", "1/3", "2/3", 0.487], ["O", "6i", 0.1819, 0.8181, 0.7637]], "relaxed_in": "r²SCAN", "starting_structure": "a calculated one from the Alexandria database"}, "values": {"refractive_index_at_long_wavelengths": 1.78, "electronic_permittivity": 3.19, "refractive_index_at_589_nm": 1.86, "refractive_index_at_589_nm_by_polarisation": {"across c": 1.85, "along c": 1.87}, "birefringence_at_long_wavelengths": 0.044, "birefringence_at_589_nm": 0.041, "abbe_number": null, "onset_of_direct_absorption_at_1_per_μm_eV": 2.55, "onset_above_band_gap_eV": 0.03, "onset_of_direct_absorption_at_10_per_μm_eV": 2.69, "direct_absorption_at_589_nm_per_μm": 0, "efficiency_of_an_ideal_solar_cell_0.5_μm_thick_by_direct_absorption_percent": 8.4}, "ground_state": {"method": "r²SCAN", "program": "dft", "energy_above_hull_meV_per_atom": 89, "magnetic_order": "antiferromagnetic"}, "notes_on_the_results": {"notes": ["Every transition is moved up by 1.19 eV, which makes the least direct gap 2.55 eV, as in HSE06. The band gap in HSE06 is 2.52 eV, and without phonons nothing is absorbed between the two.", "The transition across r²SCAN's least direct gap is weak: its Kane energy 2|p|²/m is 0.01 eV, as a mean over polarisations (0.02 across c and 0.00 along c). The first transition at that point whose mean Kane energy is 1 eV or more lies 2.92 eV higher.", "The polarisations' onsets lie close together: their spread, from where one reaches 1 per μm to where all do, is 0.07 eV.", "Up to 10 eV, the mean ε₂, smoothed by 0.1 eV, has 6 peaks, of which the lowest in energy and the most prominent are 0.75 at 2.7 eV, 5.0 at 5.7 eV, 4.9 at 7.0 eV and 5.0 at 9.3 eV.", "The mean index rises by 0.1856 from 656 to 486 nm, for an Abbe number of 4.6, which doesn't count, since the crystal absorbs at or near those wavelengths.", "Sunlight (AM1.5G) offers 6.0 mA/cm² above the band gap of 2.52 eV, of which a film 500 nm thick on a mirror, with no reflection at its front, absorbs 4.1. With only the radiative loss of a perfect absorber with that gap, a film's efficiency would be 8.4%.", "The order of its spins splits polarisations that the given structure makes alike, so the spread of the onsets is unsure, and the birefringence may owe something to that order.", "The remaining notes are on the crystal's structure and ground state.", "Without a U, the gap in r²SCAN of a compound with moments on an open d shell can be several times too narrow."]}, "run_times": {"this_property": ["HSE06 single point with band energies (28 atoms, 18 k-points, bands at 9 k-points, spin-polarised): 1.7 min on 32 vCPUs (Intel Xeon).", "r²SCAN single point with independent-particle optics (28 atoms, 72 k-points, 252 bands, k·p interpolation between the k-points, spin-polarised): 2.1 min on 16 vCPUs (Intel Xeon).", "r²SCAN single point with independent-particle optics (28 atoms, 72 k-points, 1 k-point for the optics, 60 empty bands, spin-polarised): 55 s on 16 vCPUs (Intel Xeon).", "Together these used 1.7 vCPU-hours."]}}